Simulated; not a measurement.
{"formula": "Ba2CoIr3O12", "space_group": "C2/m", "property": "electric field gradients and quadrupole couplings", "method": {"name": "r²SCAN+U (U = 2.3 eV on Co)", "program": "dft", "known_error": "These runs use the DFT code's usual PAW data, as the ground state did."}, "notes": ["The gradients are for atoms at rest. Vzz is the tensor's principal value of largest size. A coupling is the size of eQVzz/h, for the isotope's tabulated quadrupole moment Q (Stone, IAEA, INDC(NDS)-0833, 2021). A site's number counts its element's sites in the structure's order.", "Spin–orbit coupling is left out, which can move the gradients at and beside Ir. In our tests it moved some heavy elements' by next to nothing, and Bi's in Bi₂Se₃ by over half.", "The gradients are those of the magnetic state, whose order, uneven filling of the orbitals or slight distortion can give a site a gradient or an asymmetry that the structure's symmetry forbids. Where it makes a site's atoms differ, the largest is given. An NQR line leaves out the hyperfine field of that order, which would split it.", "The gradient at Ir depends on how its open d shell is filled, which spin–orbit coupling, left out here, can change. In our tests on four salts of Fe with nearly degenerate d orbitals, the splittings were mostly 1.6 to 3 times too large.", "The remaining notes are on the crystal's structure and ground state.", "The magnetic orders were compared without spin–orbit coupling, which is strong on Ir, and can change which is lowest.", "r²SCAN+U can choose the wrong magnetic order, or give one to a crystal that really has none.", "With a U, an order of the d orbitals can distort a crystal far more than it really does."], "caution": "Some of these results are doubtful; see the notes after them.", "structure": {"cell": {"a": 11.877, "b": 7.053, "c": 6.934, "beta": 124.01}, "sites": [["Ba", "4i", 0.356, 0, 0.6425], ["Co", "2a", 0, 0, 0], ["Ir", "2c", 0, 0, 0.5], ["Ir", "4e", 0.25, 0.25, 0], ["O", "4i", 0.0707, 0, 0.3156], ["O", "4i", 0.3367, 0, 0.0687], ["O", "8j", 0.1237, 0.1918, 0.0752], ["O", "8j", 0.1339, 0.1998, 0.6669]], "relaxed_in": "r²SCAN+U (U = 2.3 eV on Co)", "starting_structure": "a calculated one from the Alexandria database"}, "values": {"sites": {"Ba": {"Vzz_1e21_V_per_m2": -0.63, "asymmetry": 0.3, "isotope": "137Ba", "quadrupole_coupling_size_MHz": 3.6, "highest_NQR_line_MHz": 1.83}, "Co": {"Vzz_1e21_V_per_m2": 12.9, "asymmetry": 0.85, "isotope": "59Co", "quadrupole_coupling_size_MHz": 131, "highest_NQR_line_MHz": 25.8}, "Ir1": {"Vzz_1e21_V_per_m2": -23.8, "asymmetry": 0.24, "Vzz_axis": "along c", "isotope": "191Ir", "quadrupole_coupling_size_MHz": 469, "highest_NQR_line_MHz": 237}, "Ir2": {"Vzz_1e21_V_per_m2": -21.8, "asymmetry": 0.58, "Vzz_axis": "at 24° to its shortest bond (to O)", "isotope": "191Ir", "quadrupole_coupling_size_MHz": 431, "highest_NQR_line_MHz": 227}, "O1": {"Vzz_1e21_V_per_m2": 7.52, "asymmetry": 0.32, "isotope": "17O", "quadrupole_coupling_size_MHz": 4.65, "highest_NQR_line_MHz": 1.37}, "O2": {"Vzz_1e21_V_per_m2": 9.08, "asymmetry": 0.49, "isotope": "17O", "quadrupole_coupling_size_MHz": 5.62, "highest_NQR_line_MHz": 1.62}, "O3": {"Vzz_1e21_V_per_m2": 7.47, "asymmetry": 0.16, "isotope": "17O", "quadrupole_coupling_size_MHz": 4.63, "highest_NQR_line_MHz": 1.38}, "O4": {"Vzz_1e21_V_per_m2": 8.44, "asymmetry": 0.21, "isotope": "17O", "quadrupole_coupling_size_MHz": 5.22, "highest_NQR_line_MHz": 1.55}}}, "ground_state": {"method": "r²SCAN+U", "program": "dft", "energy_above_hull_meV_per_atom": 70, "magnetic_order": "ferrimagnetic", "kind_of_order_is_decided_in_this_method": false}, "notes_on_the_results": {"notes": ["By Löwdin's projections in the DFT code, Ir1's d orbitals hold 6.67 electrons, and dxy + dx²−y² − (dxz + dyz)/2 − dz² is −0.16, with z along the axis of Vzz; Ir2's d orbitals hold 6.68 electrons, and dxy + dx²−y² − (dxz + dyz)/2 − dz² is −0.15, with z along the axis of Vzz. These counts move charge from anions to cations, so they compare only between sites with like neighbours, and to about 0.03 electron. A positive imbalance makes Vzz more positive, but uneven p orbitals, which aren't counted, often outweigh it.", "The gradient at Ir1 and Ir2 is less sure than the known error says.", "At Ba, Co, O1, O2, O3 and O4, a coarser mesh of k-points may change the gradient by up to a quarter, or by 0.04 × 10²¹ V/m² where it is small.", "Where the asymmetry is near 1, Vzz's sign and axis say little.", "The remaining notes are on the crystal's structure and ground state.", "The crystal's structure is within 0.1 Å of space group R-3m.", "The crystal's relaxation began in space group R-3m with 18 atoms in the primitive cell, and didn't keep that symmetry.", "The magnetic order is undecided, since the lowest states are too close to rank with confidence.", "The electrons with a U may settle in several states, and this is the lowest that a search found in this cell.", "The crystal comes out as a metal with its U, which suits insulators: a U favours moments, and an order of charges or orbitals that would open a gap can be missed."]}, "run_times": {"this_property": ["r²SCAN+U single point with electric field gradients (18 atoms, 9×9×9 k-mesh, spin-polarised): 2.8 min on 16 vCPUs (Intel Xeon).", "r²SCAN+U single point with electric field gradients on a coarser k-mesh as a check (18 atoms, 7×7×7 k-mesh, spin-polarised): 90 s on 16 vCPUs (Intel Xeon).", "r²SCAN+U single point (18 atoms, 384 k-points, spin-polarised): 2.2 min on 16 vCPUs (AMD EPYC).", "Together these used 1.7 vCPU-hours."]}}